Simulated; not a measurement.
{"formula": "MgHgZn2Se4", "space_group": "I-42m", "property": "point defect", "of": {"defect": "Zn on Hg's site"}, "method": {"name": "HSE06 supercell at one k-point, with the atoms held where r²SCAN+rVV10 left them after a search in PBEsol, and corrected for its size", "program": "VASP 6.6.1, with our DFT code for the band gap and the permittivities, and pydefect 0.10.1 for the correction"}, "notes": ["Charges from +2 to −2 were calculated, in a supercell of 48 atoms whose images lie 10.9 Å apart. There, at one mean-value k-point, away from Γ, VASP relaxed 17 defect structures with PBEsol, and then, with r²SCAN+rVV10, the best at each charge that the defect held. A relaxation stops, often at its first step in the second functional, once it is predicted to gain under 4 meV more in the first or 8 meV in the second, and that gain is counted. One that runs out of steps may have up to 50 meV left. The size correction (after Kumagai and Oba) uses a static permittivity of 10.7 to 10.8 by axis.", "An electron that might trap itself beside it wasn't sought. Only the nearest neighbours are listed, so longer bonds may be left out.", "The remaining notes are on the crystal's structure and ground state.", "The gap in r²SCAN+rVV10 is typically 20 to 30% too narrow, by our tests.", "With spin–orbit coupling a gap in r²SCAN+rVV10 is usually too narrow, so it needn't be nearer the real one than the gap without."], "structure": {"cell": {"a": 5.789, "c": 11.845}, "sites": [["Mg", "2a", 0, 0, 0], ["Hg", "2b", 0, 0, 0.5], ["Zn", "4d", 0, 0.5, 0.25], ["Se", "8i", 0.2421, 0.2421, 0.1352]], "relaxed_in": "r²SCAN+rVV10", "starting_structure": "a calculated one from the Alexandria database"}, "values": {"host_band_gap_eV": 1.98, "stable_charges": [0], "transition_levels": []}, "ground_state": {"method": "r²SCAN+rVV10", "program": "our DFT code", "energy_above_hull_meV_per_atom": 29, "magnetic_order": "none"}, "notes_on_the_results": {"notes": ["VASP then ran HSE06 on one of the defect's structures and on the perfect cell, with the atoms held. Those are the states that were stable in r²SCAN or might become so, and the hybrid hasn't tested any other charge. The valence-band top is the perfect cell's highest level, moved by r²SCAN's step from its k-point to the true top, and the gap of 2.0 eV is HSE06's by our DFT code. These values leave out spin–orbit coupling, which narrows the ground state's gap by 0.11 eV.", "The defect is neutral at every Fermi level, with no level found in the gap. No positive state was found to be stable in the gap. No negative state was found to be stable in the gap.", "Counting from the valence-band top, the study from r²SCAN+rVV10's energies, in the same gap, has no level in the gap.", "At a charge of 0, it has 4 Se at 2.48 Å, where Hg had 4 Se at 2.65 Å."], "on_the_method": {"known_error": "This sort of defect wasn't checked systematically, but donors' levels deeper than 0.1 eV were 0.3 eV from measured ones on average, and anion vacancies' 0.5 eV."}}, "run_times": {"this_property": ["Our DFT code, r²SCAN single point, 2 runs (8 atoms): 5 s (75 k-points) and 17 s (200 k-points) on 4 vCPUs (AMD EPYC).", "Our DFT code, r²SCAN single point with band energies, 2 runs (8 atoms, 75 k-points): 11 s (bands at 3 k-points) and 13 s (bands at 49 k-points) on 4 vCPUs (AMD EPYC).", "Our DFT code, HSE06 single point (8 atoms, 75 k-points): 39 s on 16 vCPUs (AMD EPYC).", "Our DFT code, r²SCAN single point with band energies (8 atoms, 5×5×5 k-mesh, bands at 4 k-points): 11 s on 4 vCPUs (AMD EPYC).", "Our DFT code, r²SCAN DFPT Γ-point phonons, permittivity and Born charges with their ground state (8 atoms, 147 k-points, further k-points of its own for the field's response): 54 s on 16 vCPUs (AMD EPYC).", "pydefect, finite-size charge corrections, 15 runs: 2 to 4 s each on 4 vCPUs (AMD EPYC), summing to 41 s.", "Its runs, timed or not, include those on the perfect crystal, and the semilocal search for the defect's structures."]}}